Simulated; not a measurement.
{"formula": "SnSb2Te3", "space_group": "P-3m1", "property": "electric field gradients and quadrupole couplings", "method": {"name": "r²SCAN+rVV10", "program": "dft", "known_error": "In our tests on 74 crystals, 83 quadrupole couplings of various elements lay typically 10% from the measured ones, and within 25% four times in five, though small ones can be far off."}, "notes": ["The gradients are for atoms at rest. Vzz is the tensor's principal value of largest size. A coupling is the size of eQVzz/h, for the isotope's tabulated quadrupole moment Q (Stone, IAEA, INDC(NDS)-0833, 2021). A site's number counts its element's sites in the structure's order.", "Spin–orbit coupling is left out, which can move the gradients at and beside Sn, Sb and Te. In our tests it moved some heavy elements' by next to nothing, and Bi's in Bi₂Se₃ by over half."], "caution": "Some of these results are doubtful; see the notes after them.", "values": {"sites": {"Sn": {"Vzz_1e21_V_per_m2": 0.47, "asymmetry": 0.0}, "Sb1": {"Vzz_1e21_V_per_m2": 2.23, "asymmetry": 0.0, "Vzz_axis": "along c", "isotope": "121Sb", "quadrupole_coupling_size_MHz": 29.3, "highest_NQR_line_MHz": 8.78}, "Sb2": {"Vzz_1e21_V_per_m2": 1.36, "asymmetry": 0.0, "Vzz_axis": "along c", "isotope": "121Sb", "quadrupole_coupling_size_MHz": 17.8, "highest_NQR_line_MHz": 5.35}, "Te1": {"Vzz_1e21_V_per_m2": 9.67, "asymmetry": 0.0}, "Te2": {"Vzz_1e21_V_per_m2": 1.92, "asymmetry": 0.0}, "Te3": {"Vzz_1e21_V_per_m2": 12.2, "asymmetry": 0.0}}}, "structure": {"cell": {"a": 4.248, "c": 24.48}, "sites": [["Sn", "2d", "1/3", "2/3", 0.2062], ["Sb", "2c", 0, 0, 0.3691], ["Sb", "2d", "1/3", "2/3", 0.9683], ["Te", "2c", 0, 0, 0.1368], ["Te", "2d", "1/3", "2/3", 0.4402], ["Te", "2d", "1/3", "2/3", 0.711]], "relaxed_in": "r²SCAN+rVV10", "starting_structure": "a calculated one, made by putting other elements into a structure from the Materials Project or the Crystallography Open Database and relaxing it with the learned potential PET-OMat"}, "ground_state": {"method": "r²SCAN+rVV10", "program": "dft", "energy_above_hull_meV_per_atom": 23, "magnetic_order": "none"}, "notes_on_the_results": {"notes": ["At Sb1, a coarser mesh of k-points changes the gradient by 9%.", "At Sb2, a coarser mesh of k-points changes the gradient by 6%.", "By Löwdin's projections, Sb1's p orbital along the axis of Vzz holds 0.91 electrons, and the two across it 0.94 each on average; Sb2's p orbital along the axis of Vzz holds 1.06 electrons, and the two across it 1.03 each on average. These counts move charge from anions to cations, so they compare only between sites with like neighbours, and to about 0.03 electron. In our tests an imbalance of under 0.2 electron followed the gradient poorly.", "At Sn, Te1, Te2 and Te3, a coarser mesh of k-points may change the gradient by up to a quarter, or by 0.04 × 10²¹ V/m² where it is small."]}, "run_times": {"this_property": ["r²SCAN+rVV10 single point with electric field gradients, 2 runs (12 atoms): 12 s (288 k-points) and 19 s (576 k-points) on 16 vCPUs (AMD EPYC).", "r²SCAN+rVV10 single point (12 atoms, 288 k-points): 19 s on 16 vCPUs (AMD EPYC).", "Together these used 13 vCPU-minutes."]}}